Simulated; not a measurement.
{"material": "Pd(001) on WO₃(010) (monoclinic tungsten trioxide structure)", "family": "metal films on oxides and halides", "design": {"metal": "Pd(001)", "substrate": "WO3(010)"}, "interface": "Pd(001) on WO₃(010) (monoclinic tungsten trioxide structure)", "metal_structure": "fcc", "model": "A clean film on a clean face, at 0 K. It is strained to a common cell with at least six of its atoms to a layer, and never to a smaller one or a multiple of that, even where the two lattices match, so it usually meets the face at many different sites. The work of adhesion is the work to part them, or twice the metal's surface energy if that is less. The contact angle follows from it by the Young–Dupré equation.", "method": "r²SCAN+rVV10 with PAW at 450 eV, in the DFT code. The learned potential PET-MAD searched for the face's reconstruction and the film's placing, and DFT relaxed the lowest that it found, with the ceramic's lower half held and the film's outer layers rigid. There is no dipole correction. Each material's crystal and surface energy, and an insulator's band edges, were calculated once beforehand, and aren't among this design's timed runs.", "check_against_measurements": {"summary": "The work of adhesion was compared with published wetting, mostly read at second hand (Harding 1970, Ogino 1973, Li 1992, Gladkikh 2015, and others). Nearly all is of liquid drops, whose works were divided by 0.78, the median ratio of the liquids' measured tensions to the calculated surface energies. On 46 pairs, changes were 0.73 J/m² off, against 0.84 for predicting none, but changes of substrate alone were no better than predicting none, and Fe, Co and Ni on silica came out about 1 J/m² too low. So the least change is supported only for a change of metal. A single contact angle, fitted to all pairs, does better, at 0.60. Pairs that reacted in the laboratory were left out, though some are allowed here, such as Ti on MgO. The angle was not scored, and the height and the barrier are unchecked. Three pairs that were found later, on Y₂O₃ and BaTiO₃, were missed by 0.4 to 0.6 J/m², and leave those figures nearly as they are. Only 16 of the listed crystals were compared, so the rest are unchecked, as are films of Sb, Bi and compounds.", "properties": {"work of adhesion": {"bar": "missed, with an error in a change of 0.73 J/m² where at most 0.45 was allowed, and 73% of signs right where 80% were needed", "least_change_taken_as_resolved": "0.8 J/m²"}}, "failed": {"a work of adhesion's change between two substrates": "an error in a change of 0.68 J/m², against a bar of 0.45 and 0.60 for predicting no change"}}, "known_limit": "The work to part is the strained film's, while the metal's surface energy is the unstrained one. The contact angle, the cap on the work of adhesion and any interface energy therefore mix the two, and may be biased where the strain changes the film's area by over 5%, as it does in this cell. The size of that bias wasn't calculated.", "warnings": ["A barrier below about 1 eV may be no barrier at all, since r²SCAN's Fermi level stops near its own conduction edge, which lies up to 0.8 eV below HSE06's.", "There is no Hubbard U, and no spin unless the metal is a magnet, so electrons that pass to the oxide's cations are poorly described."], "work_of_adhesion_J_per_m2": 0.74, "work_to_part_J_per_m2": 0.74, "work_to_part_before_sides_relax_J_per_m2": 0.98, "work_to_part_by_PET_MAD_J_per_m2": 0.45, "given_back_as_sides_relax_J_per_m2": {"film": 0.03, "ceramic": 0.22}, "contact_angle_degrees": 130, "metal_surface_energy_J_per_m2": 2.1, "ceramic_surface_energy_mean_of_both_faces_J_per_m2": 0.78, "first_layer_above_highest_ceramic_atom_angstrom": 1.61, "first_layer_to_nearest_ceramic_atom": {"Pd–O": {"least_angstrom": 2.12, "mean_angstrom": 2.7, "film_atoms": 8, "film_atoms_near_the_least": 4, "near_means_within_angstrom": 0.35}, "Pd–W": {"least_angstrom": 3.63, "mean_angstrom": 3.9, "film_atoms": 8, "film_atoms_near_the_least": 4, "near_means_within_angstrom": 0.35}}, "in_the_top_angstrom_of_a_cell_of_the_bare_face": "2 O", "area_angstrom2": 55.4, "film_principal_strains": [-0.018, -0.0683], "angle_as_laid_between_film_shortest_in_plane_bond_and_face_shortest_repeat_degrees": 45.6, "k_mesh": [4, 4, 1], "electron_barrier_with_HSE06_edges_eV": 0.11, "ceramic_HSE06_gap_on_its_mesh_eV": 3.1, "barrier_range_over_the_middle_atoms_eV": 0.41, "barrier_definition": "The bulk's HSE06 conduction edge, lined up on the electrostatic potential at the slab's middle atoms, less the slab's r²SCAN+rVV10 Fermi level. The range is the span of those atoms' line-ups. That span is between single sites of a thin, relaxed slab, and isn't the mean's error. In 173 test designs the innermost atoms alone moved the mean by at most about 0.25 eV.", "bulk_HSE06_and_r2SCAN_edges_seconds_on_16_CPUs": 1172, "crystals": ["WO₃ is indexed in P21/c, with a = 7.277 Å, b = 7.432 Å, c = 10.402 Å, β = 132.9°, as DFT relaxed it. It started from the Crystallography Open Database's entry 2106382, which PET-MAD relaxed first."], "structure_relaxed_by_PET_MAD": {"cell_angstrom": [[-4.955, 5.329, 0.0], [-5.446, -5.329, 0.0], [0.0, 0.0, 34.602]], "elements": ["O", "O", "O", "O", "O", "W", "O", "W", "W", "O", "W", "O", "O", "O", "O", "O", "O", "O", "O", "O", "O", "W", "O", "W", "W", "O", "W", "O", "O", "O", "O", "O", "O", "O", "O", "O", "O", "W", "O", "W", "W", "O", "W", "O", "O", "O", "O", "O", "O", "O", "O", "O", "O", "W", "O", "W", "W", "O", "W", "O", "O", "O", "O", "O", "Pd", "Pd", "Pd", "Pd", "Pd", "Pd", "Pd", "Pd", "Pd", "Pd", "Pd", "Pd", "Pd", "Pd", "Pd", "Pd", "Pd", "Pd", "Pd", "Pd", "Pd", "Pd", "Pd", "Pd", "Pd", "Pd", "Pd", "Pd", "Pd", "Pd", "Pd", "Pd"], "positions_angstrom": [[-7.886, 0.267, 5.506], [-4.631, 2.788, 5.5], [-6.612, -3.973, 7.449], [-1.372, -1.205, 7.168], [-6.393, -1.299, 7.172], [-2.588, -0.074, 7.977], [-6.269, 1.454, 7.33], [-5.461, -2.696, 7.947], [-4.825, 2.874, 7.171], [-3.939, -1.248, 7.955], [-7.607, 0.231, 7.167], [-3.675, 1.396, 7.634], [-3.988, -3.794, 7.674], [-9.043, -1.163, 7.599], [-5.77, -2.612, 9.642], [-2.152, -0.018, 9.65], [-7.35, 0.025, 9.49], [-5.255, 2.887, 9.48], [-4.104, -1.154, 11.272], [-3.635, 1.543, 11.218], [-3.922, -3.795, 11.185], [-2.76, -0.066, 11.748], [-9.214, -1.071, 11.279], [-5.391, -2.744, 11.793], [-4.925, 2.899, 11.188], [-6.543, -4.106, 11.836], [-7.568, 0.192, 11.204], [-6.404, 3.903, 11.801], [-6.691, -1.37, 11.801], [-6.222, 1.307, 11.624], [-4.888, -2.607, 13.429], [-2.996, 0.11, 13.436], [-8.197, 0.11, 13.567], [-4.643, 2.722, 13.574], [-6.468, -4.053, 15.349], [-1.528, -1.392, 15.19], [-6.66, -1.47, 15.191], [-2.396, 0.197, 15.716], [-6.294, 1.2, 15.177], [-5.15, -2.454, 15.734], [-5.17, 2.584, 15.196], [-4.041, -1.074, 15.678], [-7.952, -0.096, 15.242], [-3.68, 1.529, 15.803], [-3.869, -3.793, 15.769], [-9.312, -1.162, 15.731], [-5.472, -2.458, 17.49], [-2.194, -0.0, 17.472], [-7.338, -0.037, 17.353], [-5.543, 2.698, 17.361], [-3.898, -1.094, 19.3], [-3.656, 1.599, 19.218], [-8.784, 1.486, 19.273], [-2.369, 0.232, 19.576], [-9.2, -1.169, 19.077], [-5.075, -2.437, 19.572], [-5.201, 2.618, 19.044], [-6.439, -3.941, 19.514], [-7.789, -0.067, 19.016], [-6.214, 3.986, 19.767], [-6.618, -1.274, 19.775], [-6.275, 1.287, 19.597], [-4.942, -2.566, 21.338], [-2.673, 0.261, 21.326], [-4.996, 1.473, 22.996], [-2.395, 1.634, 22.983], [-7.78, -1.061, 22.949], [-5.187, -1.158, 23.0], [-2.54, -1.153, 23.004], [-4.9, 4.072, 22.966], [-5.209, -3.958, 22.976], [-7.564, 1.537, 22.995], [-6.26, 2.845, 25.059], [-3.655, 2.842, 25.066], [-8.961, 0.171, 25.068], [-6.357, 0.16, 25.052], [-3.757, 0.175, 25.083], [-1.152, 0.18, 25.05], [-6.509, -2.501, 25.048], [-3.905, -2.492, 25.072], [-5.008, 1.505, 27.156], [-2.408, 1.505, 27.156], [-7.732, -1.16, 27.156], [-5.131, -1.16, 27.156], [-2.531, -1.16, 27.156], [-4.886, 4.169, 27.156], [-5.254, -3.824, 27.156], [-7.609, 1.505, 27.156], [-6.247, 2.837, 29.102], [-3.647, 2.837, 29.102], [-8.97, 0.173, 29.102], [-6.37, 0.173, 29.102], [-3.77, 0.173, 29.102], [-1.169, 0.173, 29.102], [-6.493, -2.492, 29.102], [-3.892, -2.492, 29.102]]}, "structure_relaxed_by_DFT": {"cell_angstrom": [[-4.955, 5.329, 0.0], [-5.446, -5.329, 0.0], [0.0, 0.0, 34.602]], "elements": ["O", "O", "O", "O", "O", "W", "O", "W", "W", "O", "W", "O", "O", "O", "O", "O", "O", "O", "O", "O", "O", "W", "O", "W", "W", "O", "W", "O", "O", "O", "O", "O", "O", "O", "O", "O", "O", "W", "O", "W", "W", "O", "W", "O", "O", "O", "O", "O", "O", "O", "O", "O", "O", "W", "O", "W", "W", "O", "W", "O", "O", "O", "O", "O", "Pd", "Pd", "Pd", "Pd", "Pd", "Pd", "Pd", "Pd", "Pd", "Pd", "Pd", "Pd", "Pd", "Pd", "Pd", "Pd", "Pd", "Pd", "Pd", "Pd", "Pd", "Pd", "Pd", "Pd", "Pd", "Pd", "Pd", "Pd", "Pd", "Pd", "Pd", "Pd"], "positions_angstrom": [[-7.886, 0.267, 5.506], [-4.631, 2.788, 5.5], [-6.612, -3.973, 7.449], [-1.372, -1.205, 7.168], [-6.393, -1.299, 7.172], [-2.588, -0.074, 7.977], [-6.269, 1.454, 7.33], [-5.461, -2.696, 7.947], [-4.825, 2.874, 7.171], [-3.939, -1.248, 7.955], [-7.607, 0.231, 7.167], [-3.675, 1.396, 7.634], [-3.988, -3.794, 7.674], [-9.043, -1.163, 7.599], [-5.77, -2.612, 9.642], [-2.152, -0.018, 9.65], [-7.35, 0.025, 9.49], [-5.255, 2.887, 9.48], [-4.104, -1.154, 11.272], [-3.635, 1.543, 11.218], [-3.922, -3.795, 11.185], [-2.76, -0.066, 11.748], [-9.214, -1.071, 11.279], [-5.391, -2.744, 11.793], [-4.925, 2.899, 11.188], [-6.543, -4.106, 11.836], [-7.568, 0.192, 11.204], [-6.404, 3.903, 11.801], [-6.691, -1.37, 11.801], [-6.222, 1.307, 11.624], [-4.888, -2.607, 13.429], [-2.996, 0.11, 13.436], [-8.197, 0.11, 13.567], [-4.643, 2.722, 13.574], [-6.467, -4.053, 15.348], [-1.52, -1.391, 15.162], [-6.67, -1.463, 15.168], [-2.388, 0.178, 15.729], [-6.294, 1.201, 15.171], [-5.177, -2.445, 15.75], [-5.156, 2.581, 15.205], [-4.042, -1.073, 15.677], [-7.961, -0.08, 15.251], [-3.67, 1.528, 15.796], [-3.884, -3.787, 15.77], [-9.321, -1.157, 15.715], [-5.512, -2.44, 17.486], [-2.179, -0.022, 17.467], [-7.36, -0.058, 17.33], [-5.514, 2.741, 17.333], [-3.905, -1.121, 19.314], [-3.685, 1.559, 19.199], [-8.818, 1.468, 19.25], [-2.412, 0.196, 19.598], [-9.192, -1.186, 19.081], [-5.122, -2.475, 19.599], [-5.178, 2.65, 19.025], [-6.468, -3.945, 19.509], [-7.772, -0.048, 19.01], [-6.226, 3.976, 19.779], [-6.622, -1.267, 19.789], [-6.295, 1.3, 19.516], [-4.964, -2.599, 21.356], [-2.67, 0.268, 21.345], [-5.034, 1.478, 22.962], [-2.431, 1.637, 22.967], [-7.742, -1.071, 22.928], [-5.144, -1.146, 22.977], [-2.504, -1.166, 22.976], [-4.86, 4.086, 22.941], [-5.246, -3.949, 22.968], [-7.593, 1.538, 22.97], [-6.251, 2.849, 25.035], [-3.653, 2.845, 25.043], [-8.957, 0.168, 25.045], [-6.36, 0.172, 25.031], [-3.758, 0.181, 25.046], [-1.152, 0.182, 25.019], [-6.504, -2.487, 25.027], [-3.898, -2.494, 25.043], [-5.005, 1.51, 27.107], [-2.404, 1.51, 27.107], [-7.728, -1.155, 27.107], [-5.127, -1.155, 27.107], [-2.527, -1.155, 27.107], [-4.882, 4.174, 27.107], [-5.25, -3.819, 27.107], [-7.605, 1.51, 27.107], [-6.243, 2.842, 29.053], [-3.643, 2.842, 29.053], [-8.966, 0.177, 29.053], [-6.366, 0.177, 29.053], [-3.766, 0.177, 29.053], [-1.165, 0.177, 29.053], [-6.489, -2.487, 29.053], [-3.888, -2.487, 29.053]]}, "run_times": ["search of a film's placings with PET-MAD (96 atoms): 77 s on 16 vCPUs (Intel Xeon).", "r²SCAN+rVV10 relaxation of a slab, 5 runs (32 to 96 atoms): 27 to 536 s each on 16 vCPUs (AMD EPYC, Intel Xeon).", "r²SCAN+rVV10 levels of a slab (96 atoms): 329 s on 16 vCPUs (AMD EPYC)."]}